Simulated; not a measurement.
{"formula": "Sr5Cr3O12F", "space_group": "P2_1", "property": "magnetic ground state among collinear orders", "method": {"name": "r²SCAN+U (U = 1 eV on Cr)", "program": "dft", "known_error": "On oxides and halides with a U in our tests, it told rightly whether a magnet has a net moment or is an antiferromagnet in 158 of 184, missed measured ordered moments by 0.3 μB on average, and gave an order to 10 of 11 that really have none."}, "notes": ["The moments are spins alone, and a site's is that within a sphere whose radius is about 0.4 of its atom's shortest bond.", "A label such as Cr2 counts that element's sites, in the structure's order.", "With a U, an order of the d orbitals can distort a crystal far more than it really does."], "caution": "Some of these results are doubtful; see the notes after them.", "structure": {"cell": {"a": 9.952, "b": 7.437, "c": 9.953, "beta": 119.99}, "sites": [["Sr", "2a", 0.0095, 0, 0.2598], ["Sr", "2a", 0.2407, 0.9968, 0.75], ["Sr", "2a", 0.2495, 0.4976, 0.5096], ["Sr", "2a", 0.3331, 0.749, 0.1686], ["Sr", "2a", 0.3337, 0.249, 0.1654], ["Cr", "2a", 0.0304, 0.5003, 0.1309], ["Cr", "2a", 0.3689, 0.4964, 0.8992], ["Cr", "2a", 0.3996, 0.9969, 0.5305], ["O", "2a", 0.0891, 0.3171, 0.2475], ["O", "2a", 0.0942, 0.6829, 0.2478], ["O", "2a", 0.1282, 0.5014, 0.0312], ["O", "2a", 0.1662, 0.9958, 0.9793], ["O", "2a", 0.2507, 0.6781, 0.8366], ["O", "2a", 0.2535, 0.3128, 0.8497], ["O", "2a", 0.3131, 0.0011, 0.3339], ["O", "2a", 0.34, 0.1792, 0.5887], ["O", "2a", 0.3483, 0.8134, 0.5947], ["O", "2a", 0.403, 0.4974, 0.3722], ["O", "2a", 0.4685, 0.5004, 0.0966], ["O", "2a", 0.4796, 0.4977, 0.8133], ["F", "2a", 0.0004, 0.9926, 0.5002]], "relaxed_in": "r²SCAN+U (U = 1 eV on Cr)", "starting_structure": "a calculated one from the Materials Project"}, "values": {"magnetic_order": "ferromagnetic", "kind_of_order_is_decided_in_this_method": false, "net_moment_μB_per_formula_unit": 3.0, "magnetisation_T": 0.11, "site_moments_μB": {"Cr2": 0.77, "Cr3": 0.77, "Cr1": 0.77}, "list_of_orders": [{"order": "parallel spins", "energy_meV_per_magnetic_atom": 0}, {"order": "spins opposed in none of the Cr3–Cr3 pairs at 4.40 Å, all of the Cr1–Cr1 pairs at 4.40 Å, none of the Cr2–Cr2 pairs at 4.41 Å and none of the Cr1–Cr2 pairs at 4.94 Å", "energy_meV_per_magnetic_atom": 0.8}, {"order": "spins opposed in all of the Cr3–Cr3 pairs at 4.40 Å, none of the Cr1–Cr1 pairs at 4.40 Å, none of the Cr2–Cr2 pairs at 4.41 Å and none of the Cr1–Cr2 pairs at 4.94 Å", "energy_meV_per_magnetic_atom": 0.8}]}, "ground_state": {"method": "r²SCAN+U", "program": "dft", "energy_above_hull_meV_per_atom": 0}, "notes_on_the_results": {"notes": ["By their coarse meshes of k-points, the list's energies can be several meV off.", "The lowest orders that were compared lie within 1 meV per magnetic atom of each other, so in this method the crystal would order only below about 10 K, if at all, unless other pairs of spins couple more strongly.", "The crystal's structure is within 0.1 Å of space group P6_3.", "The crystal's relaxation began in space group P6_3/m with 42 atoms in the primitive cell, and didn't keep that symmetry.", "The magnetic order is undecided, since the lowest states are too close to rank with confidence. One of them has opposed spins and no net moment, and the values are for another.", "This is the lowest state found from 43 collinear starts. The list's distances and energies, per Cr, are from rougher runs with fewer k-points, on the structure relaxed from parallel spins. With the full k-points, and relaxed only where that promised a gain, the best other state lies 0.8 meV per Cr higher. The gap depends on the order: in r²SCAN+U and on the same k-points, another state, with opposed spins and no net moment, has a gap that is 0.07 eV wider. In the rougher runs, an opposed order at +1.5 meV per Cr has a gap in r²SCAN+U that is 0.18 eV wider than parallel spins'. The list leaves out further states, from +0.9 up.", "The electrons with a U may settle in several states, and this is the lowest that a search found in this cell. The orbitals with a U have less symmetry than the starting structure, and the atoms were free to follow.", "In our tests on oxides of tetravalent or pentavalent Cr, so narrow a gap in r²SCAN with a U was typically a quarter of HSE06's. So it may be several times too narrow, though the only one that we could set against measurement was too wide."]}}